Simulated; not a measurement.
{"formula": "CuCl5", "space_group": "P2/m", "property": "band gap", "method": {"name": "HSE06, without phonons or spin–orbit coupling", "program": "dft", "known_error": "In our tests HSE06 left no gap in two magnets that are measured to have one of about 1 eV or more."}, "notes": ["The calculation keeps the crystal's symmetry, so it could miss a gap that needs orbitals or charges to order, or atoms to pair.", "The remaining notes are on the crystal's structure and ground state.", "DFT overbinds the Cl₃⁻ ion. In our test of the free ion, Cl⁻ and Cl₂ bind by 1.07 eV in CCSD(T), but by 1.50 in r²SCAN and 1.29 in HSE06. So a crystal that holds it can seem more stable than it is, by about that difference for each ion. In our tests on three salts of Br₃⁻ and I₃⁻, which are measured from the solid halogens, r²SCAN and HSE06 differed by under 0.1 eV, against 0.6 to 0.7 for those of F₃⁻.", "Without a U, r²SCAN+rVV10 can turn an insulating oxide or halide with moments into a metal.", "r²SCAN+rVV10 can give a metal moments that are too large, or that the real one lacks, and can choose the wrong order."], "caution": "The crystal's structure or ground state is in some doubt; see the notes after the results.", "structure": {"cell": {"a": 5.634, "b": 3.225, "c": 7.712, "beta": 90.73}, "sites": [["Cu", "1a", 0, 0, 0], ["Cl", "1c", 0, 0, 0.5], ["Cl", "2m", 0.2897, 0, 0.3077], ["Cl", "2n", 0.2255, 0.5, 0.8849]], "relaxed_in": "r²SCAN+rVV10", "starting_structure": "a calculated one from the Alexandria database"}, "values": {"band_gap_eV": 0.0, "sizes_of_the_largest_moments_within_atomic_spheres_μB": {"Cu": 0.57}}, "ground_state": {"method": "r²SCAN+rVV10", "program": "dft", "energy_above_hull_meV_per_atom": 104, "band_gap_eV": 0.0, "magnetic_order": "ferromagnetic", "kind_of_order_is_decided_in_this_method": false}, "notes_on_the_results": {"notes": ["Neither spin has a gap at the Fermi level in HSE06.", "The remaining notes are on the crystal's structure and ground state.", "The crystal's relaxation began in space group P1 with 6 atoms in the primitive cell, and ended within 0.03 Å of the higher symmetry of space group P2/m.", "The magnetic order is undecided, since the lowest states are too close to rank with confidence."]}, "run_times": {"this_property": ["HSE06 single point with band energies, 2 runs (6 atoms, 120 k-points, bands at 13 k-points, spin-polarised): 42 to 56 s each on 16 vCPUs (Intel Xeon).", "PBEsol+U single point, 2 runs (6 atoms, 20 k-points, spin-polarised): 6 to 7 s each on 4 vCPUs (Intel Xeon).", "PBEsol+U search for the lowest filling of the orbitals (6 atoms, 20 k-points, spin-polarised, light settings): 5 s on 4 vCPUs (Intel Xeon).", "Together these used 27 vCPU-minutes."]}}